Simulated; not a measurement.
{"formula": "Sc3InC", "space_group": "Pm-3m", "property": "relaxed structure and formation energy", "method": {"name": "r²SCAN", "program": "dft", "known_error": "On alloys and other crystals with few anions or none in our tests, it missed measured formation enthalpies by 0.05 eV per atom and volumes by 1.5% on average."}, "notes": ["A learned potential took the relaxation's first steps, and DFT finished it. No distortion of lower symmetry was looked for, except any that an order of spins or orbitals brings, so the crystal may be unstable against one.", "The hull is built from a list of measured and predicted phases of these elements, in the same method. Most of those were relaxed by a learned potential and then loosely by DFT, which in a few left the potential's cell as it was.", "In our tests the cohesive energies of 22 transition metals missed by 0.4 eV per atom on average, and a compound carries its elements' errors in proportion.", "The states at the Fermi level are averaged over about 0.1 eV.", "Our list of phases has no other structure of this formula, so none was compared."], "values": {"formation_energy_eV_per_atom": -0.812, "energy_above_hull_meV_per_atom": 0, "cohesive_energy_eV_per_atom": 5.23, "band_gap_eV": 0.0, "states_at_fermi_level_per_eV_per_atom": 0.07, "unenhanced_sommerfeld_coefficient_mJ_per_K2_per_mol_of_atoms": 0.16, "density_g_per_cm3": 4.64, "volume_Å3_per_atom": 18.75, "magnetic_order": "none", "dimensions_of_bonding": 3, "is_polar": false, "nearest_neighbours_Å": {"Sc–C": 2.27, "Sc–In": 3.21}, "neighbours": {"Sc": "2 C at 2.27 Å (180° apart), 8 Sc at 3.21 Å and 4 In at 3.21 Å", "In": "12 Sc at 3.21 Å [cuboctahedron]", "C": "6 Sc at 2.27 Å [CSc₆ octahedron]"}, "lowest_mixture_of_other_formulas": [{"formula": "Sc6In2C", "space_group": "Fm-3m", "share_of_atoms": 0.54, "formation_energy_eV_per_atom": -0.607, "structure_is_from": "Alexandria"}, {"formula": "Sc2InC", "space_group": "P6_3/mmc", "share_of_atoms": 0.32, "formation_energy_eV_per_atom": -0.68, "structure_is_from": "the Materials Project"}, {"formula": "Sc4C3", "space_group": "I-43d", "share_of_atoms": 0.14, "formation_energy_eV_per_atom": -0.641, "structure_is_from": "the Materials Project"}], "energy_above_that_mixture_meV_per_atom": -177}, "structure": {"cell": {"a": 4.543}, "sites": [["Sc", "3c", 0, 0.5, 0.5], ["In", "1a", 0, 0, 0], ["C", "1b", 0.5, 0.5, 0.5]], "relaxed_in": "r²SCAN", "before_relaxation": {"source": "a calculated one from the Materials Project", "space_group": "Pm-3m", "cell": {"a": 4.551}, "sites": [["Sc", "3c", 0, 0.5, 0.5], ["In", "1a", 0, 0, 0], ["C", "1b", 0.5, 0.5, 0.5]]}}, "notes_on_the_results": {"notes": ["The formation energy is relative to hcp Sc (ferromagnetic in r²SCAN, unlike the real metal; the moments lower it by about 40 meV per atom), tetragonal In and graphite.", "The relaxed crystal is itself among the listed phases, one from the Materials Project, and the Materials Project or the COD lists a sample in its space group.", "No lower state came from starting with parallel spins.", "It has no gap, as the valence and conduction bands overlap, by at least 0.21 eV."]}, "run_times": {"relaxation_and_ground_state": ["r²SCAN single point, 5 runs (5 atoms): from 2 s (500 k-points, light settings) to 8 s (500 k-points, spin-polarised, light settings) on 4 vCPUs (AMD EPYC), summing to 22 s.", "r²SCAN relaxation (5 atoms, 500 k-points, 4 steps): 7 s on 4 vCPUs (AMD EPYC).", "r²SCAN single point with band energies, 4 runs (5 atoms, 500 k-points): from 2 s (bands at 9 k-points) to 9 s (bands at 289 k-points) on 4 vCPUs (AMD EPYC), summing to 17 s.", "Together these used 3.1 vCPU-minutes."]}}